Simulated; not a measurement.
{"material": "amorphous SiO₂/largely crystalline HfO₂ with an oxide layer of 75% Al and 25% Ce", "family": "dipole layers between amorphous silica and largely crystalline hafnia", "design": {"dopant": "Al", "codopant": "Ce", "share": 25}, "added_cations_1e14_per_cm2": {"Al": 5.44, "Ce": 1.81}, "method": "Learned potentials made this structure. NEP89 quenched the two films, and PET-MAD relaxed them, and then, with every mass set to 25 u, melted the middle of the stack at 5000 K, held it at 3200 K for 4.5 ps, cooled it to 1400 K in 9 ps and then to 100 K, and relaxed it. r²SCAN at 500 eV (PAW, Γ point, dipole correction) then relaxed it for up to 12 steps, towards 0.12 eV/Å. Atoms tagged 0 stayed where the potentials put them, and those tagged 2 moved as one body. The undoped stacks' and crystalline oxides' values were calculated beforehand in the DFT code, with the same PAW files. A threshold shift is the vacuum step of a blank, which is the same stack with a layer of HfO₂, less this stack's.", "check_against_measurements": "This method missed its check: for six elements, differences between mean shifts were 0.32 V off, where 0.25 was allowed and predicting no change gives 0.44. That supports a large change's direction, and not its size. The other quantities are unchecked. Measured with Al alone, in other stacks: +40 mV for each 10¹⁴/cm² (Suarez-Segovia et al., IEEE Electron Device Letters), and +0.12 V for 0.56 nm of its oxide (Zheng et al., IEEE Transactions on Electron Devices, 2022). No measured shift was compared for Ce.", "limits": "There is no silicon channel, gate metal or fixed charge, and the layer was put at the interface by hand. The potentials have no explicit long-range electrostatics. PET-MAD's energies favour large dipoles more than r²SCAN's do, so it probably exaggerates differences between layers. The slab's free faces can set its gap. The melt's height is fixed by an assumed volume for each oxide, which the added thickness mostly repeats.", "note": "This is one small glass. Its step scatters from glass to glass by 0.6 to 1.2 V, depending on the layer, so only the mean of many is a prediction. A state's shares are as the DFT code divides it among the atoms, and another division would give other shares.", "zero_of_the_shifts": "The blank only adds HfO₂ to HfO₂, which should shift nothing, yet its vacuum step lies 0.26 ± 0.05 V from that of the stack with no layer, for an unknown cause. So the zero of these shifts is unsure by about that much, and those from the blank were mostly more negative than the measured ones. This layer's mean shift is negative from the blank and positive from the stack with no layer, so the calculation doesn't show which way it moves a threshold.", "threshold_shift_of_all_cells_V": {"mean": -0.021, "standard_error": 0.073, "cells": 122, "mean_from_the_stack_with_no_layer": 0.248}, "r2SCAN": {"vacuum_step_hafnia_less_silica_eV": -2.281, "slab_gap_eV": 0.509, "highest_filled_state_shares": {"Si": 0.04, "O": 0.95, "Hf": 0.0, "Al": 0.01, "Ce": 0.0}, "lowest_empty_state_shares": {"Si": 0.0, "O": 0.04, "Hf": 0.0, "Al": 0.0, "Ce": 0.96}, "threshold_shift_V": 0.368, "largest_force_left_eV_per_angstrom": 0.084, "dopants": {"Al": {"effective_coordination_number": 4.3, "oxygen_bond_angstrom": 1.796, "share_of_its_oxygens_on_Si": 0.6, "share_of_its_oxygens_on_Hf": 0.52}, "Ce": {"effective_coordination_number": 3.59, "oxygen_bond_angstrom": 2.202, "share_of_its_oxygens_on_Si": 0.6, "share_of_its_oxygens_on_Hf": 0.6}}, "Si_O_Si_bridges": 36, "oxygens_on_one_Si": 24, "O_O_bonds": 0}, "structure_from_the_learned_potentials": {"cell_angstrom": [10.5, 10.5, 29.0], "elements": "Si Si O O O O Si Si O Si Si Si O O Si O O O O O Si Si Si O Si Si O O Si Si O Si O O O O O Si Si O O O O O O O O O O O Si O Si O O O Si O O O Si O O O O O O O O Si Si O O O O O O O O Hf Hf O Hf Hf O O Hf O O Hf Hf O O O Hf O O O O O O O Hf O O Hf Hf Hf Hf O O Hf Hf O O O Hf Hf O O O O O O Hf O O Hf Hf O O O O Hf O O Hf O O O Hf O Hf O Al O Al O Ce O O O O O O Al O Al Ce O O Al O O Al", "tags": "010100010111011111010101011000001110111100011011101101011010000110011010122222112222222112211212121211111112222112212221112122121212211111221111111111111111111111111", "positions_angstrom": [[0.085, 1.847, 6.407], [1.02, 8.174, 9.472], [5.733, 1.923, 9.069], [1.839, 3.887, 11.862], [9.48, 2.924, 5.775], [9.494, 8.159, 6.346], [8.336, 3.964, 6.402], [1.504, 5.611, 16.47], [6.788, 7.422, 6.117], [3.398, 3.621, 11.486], [6.884, 1.132, 9.878], [4.687, 2.194, 13.793], [6.843, 3.628, 5.828], [4.958, 8.03, 9.647], [6.135, 8.865, 10.444], [3.058, 1.864, 17.226], [5.031, 5.828, 14.182], [2.789, 9.941, 12.91], [8.656, 5.58, 6.298], [0.215, 9.857, 13.125], [0.212, 9.227, 6.698], [1.311, 4.733, 13.219], [4.4, 2.756, 8.674], [10.33, 5.059, 12.7], [8.275, 7.118, 6.778], [8.56, 7.097, 9.935], [6.614, 10.102, 9.499], [4.267, 8.167, 5.335], [3.259, 9.254, 6.086], [3.869, 7.798, 8.454], [1.657, 8.867, 5.974], [5.261, 3.991, 6.089], [4.329, 10.011, 16.845], [8.325, 5.664, 10.576], [5.574, 6.998, 16.512], [4.216, 2.88, 5.464], [8.296, 1.296, 13.869], [7.383, 2.211, 12.806], [6.017, 5.781, 15.447], [4.243, 4.953, 11.837], [1.594, 2.156, 5.858], [10.28, 0.24, 6.211], [2.362, 7.375, 8.882], [7.542, 8.073, 10.735], [0.395, 5.728, 15.303], [8.092, 7.309, 8.399], [8.368, 1.517, 9.391], [3.581, 3.274, 9.94], [6.154, 2.913, 13.608], [3.715, 9.208, 7.656], [8.399, 8.789, 16.441], [1.483, 8.998, 10.778], [5.203, 6.975, 6.014], [3.867, 2.807, 15.096], [8.313, 3.641, 7.983], [8.294, 1.063, 18.036], [1.479, 9.999, 12.023], [0.012, 2.103, 8.008], [10.21, 7.328, 9.945], [4.516, 6.73, 7.454], [3.172, 1.799, 6.134], [5.078, 5.465, 5.389], [3.427, 1.845, 7.746], [2.447, 5.805, 13.547], [9.958, 3.473, 10.156], [3.462, 0.288, 5.578], [4.916, 3.97, 7.701], [8.535, 3.255, 12.384], [6.833, 1.475, 11.482], [9.313, 2.744, 8.876], [3.971, 6.085, 12.975], [0.502, 9.185, 8.316], [8.216, 6.104, 20.027], [4.312, 4.251, 21.852], [1.836, 2.496, 23.61], [4.645, 6.001, 23.664], [9.894, 2.494, 23.664], [1.836, 5.998, 23.61], [9.124, 2.88, 16.348], [9.78, 6.52, 18.711], [3.202, 9.498, 22.137], [7.084, 9.5, 23.608], [5.79, 7.747, 23.238], [0.538, 4.243, 23.239], [4.312, 0.749, 21.853], [1.784, 7.749, 21.651], [0.537, 7.744, 23.238], [2.826, 5.949, 19.858], [3.062, 6.072, 16.262], [0.54, 0.744, 23.24], [8.453, 9.497, 22.136], [1.595, 4.022, 16.955], [5.788, 6.252, 19.465], [9.564, 0.745, 21.852], [4.879, 2.805, 17.094], [7.035, 7.744, 21.651], [3.858, 2.389, 12.429], [1.836, 9.496, 23.61], [1.1, 6.585, 17.749], [7.086, 6.0, 23.611], [8.47, 2.297, 20.115], [3.118, 9.47, 20.081], [4.416, 5.914, 18.002], [1.289, 3.456, 14.276], [2.9, 2.266, 20.02], [2.097, 7.831, 19.454], [9.106, 3.383, 18.283], [3.201, 6.0, 22.137], [5.787, 0.747, 23.239], [4.644, 9.497, 23.664], [7.082, 2.496, 23.608], [8.177, 1.242, 15.97], [0.595, 9.777, 15.07], [9.895, 5.995, 23.662], [1.784, 4.247, 21.654], [5.527, 4.624, 16.518], [8.451, 2.494, 22.138], [8.452, 5.995, 22.136], [4.642, 2.501, 23.665], [0.14, 8.278, 19.394], [1.619, 10.262, 18.235], [5.27, 1.616, 18.748], [9.562, 4.243, 21.853], [3.848, 4.081, 18.401], [3.202, 2.5, 22.136], [7.034, 0.746, 21.652], [5.757, 9.645, 19.29], [5.787, 4.248, 23.24], [1.928, 3.776, 19.25], [7.032, 4.249, 21.654], [10.466, 4.72, 19.303], [1.785, 0.75, 21.652], [9.563, 7.746, 21.85], [6.88, 8.111, 19.551], [8.145, 8.046, 17.893], [9.022, 5.411, 17.268], [3.595, 0.346, 18.602], [6.2, 1.522, 16.14], [4.313, 7.749, 21.85], [9.894, 9.495, 23.663], [6.992, 0.885, 19.532], [9.201, 7.772, 15.505], [3.757, 8.141, 16.084], [8.25, 9.63, 20.047], [9.284, 4.524, 11.374], [3.983, 7.553, 12.459], [4.386, 9.196, 12.949], [7.148, 9.67, 15.927], [10.478, 0.285, 19.32], [3.641, 7.805, 18.123], [1.929, 8.528, 15.544], [7.538, 5.672, 14.998], [1.133, 1.152, 15.167], [4.903, 8.826, 14.636], [0.39, 2.3, 18.801], [9.149, 5.982, 15.582], [9.527, 10.056, 16.393], [6.866, 4.888, 19.893], [0.074, 2.028, 12.934], [5.607, 9.508, 11.792], [4.976, 0.632, 14.006], [2.096, 2.597, 15.77], [7.089, 3.772, 18.622], [1.137, 1.03, 11.526], [5.506, 10.337, 15.501]]}, "structure_after_r2SCAN": {"cell_angstrom": [10.5, 10.5, 29.0], "elements": "Si Si O O O O Si Si O Si Si Si O O Si O O O O O Si Si Si O Si Si O O Si Si O Si O O O O O Si Si O O O O O O O O O O O Si O Si O O O Si O O O Si O O O O O O O O Si Si O O O O O O O O Hf Hf O Hf Hf O O Hf O O Hf Hf O O O Hf O O O O O O O Hf O O Hf Hf Hf Hf O O Hf Hf O O O Hf Hf O O O O O O Hf O O Hf Hf O O O O Hf O O Hf O O O Hf O Hf O Al O Al O Ce O O O O O O Al O Al Ce O O Al O O Al", "tags": "010100010111011111010101011000001110111100011011101101011010000110011010122222112222222112211212121211111112222112212221112122121212211111221111111111111111111111111", "positions_angstrom": [[0.085, 1.847, 6.407], [1.009, 8.15, 9.443], [5.733, 1.923, 9.069], [1.789, 3.844, 11.861], [9.48, 2.924, 5.775], [9.494, 8.159, 6.346], [8.336, 3.964, 6.402], [1.432, 5.38, 16.371], [6.788, 7.422, 6.117], [3.342, 3.553, 11.464], [6.885, 1.1, 9.827], [4.646, 2.041, 13.718], [6.843, 3.628, 5.828], [4.966, 8.0, 9.636], [6.131, 8.852, 10.412], [3.078, 1.653, 17.092], [4.931, 5.826, 14.125], [2.663, 9.806, 12.985], [8.656, 5.58, 6.298], [0.118, 9.842, 13.046], [0.212, 9.227, 6.698], [1.264, 4.698, 13.232], [4.4, 2.756, 8.674], [10.26, 4.947, 12.723], [8.275, 7.118, 6.778], [8.551, 7.093, 9.93], [6.615, 10.072, 9.449], [4.267, 8.167, 5.335], [3.259, 9.254, 6.086], [3.869, 7.798, 8.454], [1.657, 8.867, 5.974], [5.261, 3.991, 6.089], [4.262, 9.763, 16.738], [8.293, 5.666, 10.59], [5.563, 6.786, 16.45], [4.216, 2.88, 5.464], [8.308, 1.181, 13.782], [7.366, 2.106, 12.765], [5.961, 5.591, 15.332], [4.208, 4.867, 11.818], [1.594, 2.156, 5.858], [10.28, 0.24, 6.211], [2.362, 7.375, 8.882], [7.547, 8.082, 10.74], [0.355, 5.487, 15.171], [8.092, 7.309, 8.399], [8.375, 1.505, 9.378], [3.526, 3.241, 9.919], [6.119, 2.75, 13.577], [3.715, 9.208, 7.656], [8.35, 8.52, 16.241], [1.466, 8.984, 10.751], [5.203, 6.975, 6.014], [3.854, 2.66, 15.019], [8.313, 3.641, 7.983], [8.315, 0.724, 17.922], [1.42, 9.948, 12.002], [0.012, 2.103, 8.008], [10.208, 7.296, 9.938], [4.516, 6.73, 7.454], [3.172, 1.799, 6.134], [5.078, 5.465, 5.389], [3.427, 1.845, 7.746], [2.386, 5.802, 13.472], [9.942, 3.452, 10.182], [3.462, 0.288, 5.578], [4.916, 3.97, 7.701], [8.496, 3.192, 12.37], [6.829, 1.393, 11.442], [9.313, 2.744, 8.876], [3.91, 6.055, 12.879], [0.502, 9.185, 8.316], [8.081, 5.79, 19.835], [4.126, 3.954, 21.674], [1.65, 2.199, 23.432], [4.459, 5.704, 23.486], [9.708, 2.197, 23.487], [1.65, 5.701, 23.433], [9.068, 2.625, 16.246], [9.637, 6.297, 18.542], [3.016, 9.201, 21.959], [6.899, 9.202, 23.431], [5.604, 7.45, 23.061], [0.352, 3.946, 23.062], [4.126, 0.452, 21.675], [1.598, 7.452, 21.474], [0.351, 7.448, 23.061], [2.668, 5.628, 19.723], [2.982, 5.825, 16.157], [0.354, 0.447, 23.062], [8.267, 9.2, 21.959], [1.529, 3.799, 16.882], [5.653, 5.96, 19.352], [9.378, 0.448, 21.674], [4.912, 2.595, 17.034], [6.849, 7.447, 21.474], [3.811, 2.291, 12.366], [1.65, 9.199, 23.432], [0.995, 6.35, 17.626], [6.9, 5.703, 23.434], [8.224, 2.097, 19.942], [2.824, 9.252, 19.879], [4.339, 5.646, 17.843], [1.32, 3.351, 14.217], [2.752, 1.965, 19.842], [1.985, 7.503, 19.285], [9.009, 3.147, 18.16], [3.015, 5.703, 21.96], [5.601, 0.45, 23.062], [4.458, 9.2, 23.486], [6.896, 2.199, 23.431], [8.152, 0.964, 15.865], [0.684, 9.679, 14.954], [9.709, 5.698, 23.484], [1.599, 3.95, 21.476], [5.413, 4.422, 16.348], [8.265, 2.197, 21.96], [8.266, 5.698, 21.959], [4.456, 2.204, 23.487], [0.057, 8.084, 19.189], [1.508, 10.162, 17.898], [5.22, 1.332, 18.655], [9.376, 3.946, 21.675], [3.812, 3.818, 18.319], [3.016, 2.202, 21.959], [6.848, 0.45, 21.475], [5.6, 9.334, 19.155], [5.601, 3.952, 23.063], [1.832, 3.553, 19.132], [6.846, 3.952, 21.476], [10.354, 4.502, 19.148], [1.599, 0.452, 21.474], [9.377, 7.449, 21.672], [6.736, 7.812, 19.349], [8.083, 7.809, 17.716], [8.956, 5.173, 17.094], [3.52, 0.132, 18.463], [6.181, 1.267, 16.058], [4.127, 7.452, 21.673], [9.708, 9.198, 23.486], [6.936, 0.542, 19.368], [9.058, 7.457, 15.305], [3.718, 7.902, 15.948], [8.1, 9.3, 19.888], [9.216, 4.494, 11.365], [3.926, 7.505, 12.317], [4.326, 9.135, 12.886], [7.099, 9.438, 15.787], [10.525, 0.012, 19.196], [3.55, 7.532, 18.002], [1.882, 8.298, 15.455], [7.452, 5.36, 14.836], [1.102, 1.078, 15.068], [4.856, 8.649, 14.533], [0.254, 2.071, 18.732], [9.07, 5.701, 15.392], [9.505, 9.768, 16.135], [6.717, 4.572, 19.71], [0.054, 2.019, 12.888], [5.545, 9.495, 11.74], [4.881, 0.465, 13.931], [2.122, 2.441, 15.691], [6.934, 3.54, 18.355], [1.168, 1.012, 11.533], [5.449, 10.132, 15.41]]}, "run_times": ["melt and quench of 2 cells with the learned potential PET-MAD, 64 runs (165 atoms): 2,062 to 5,563 s each on 4 vCPUs (AMD EPYC, Intel Xeon).", "r²SCAN relaxation, 128 runs (165 atoms): 349 to 7,947 s each on 16 vCPUs (AMD EPYC, Intel Xeon).", "HSE06 single point, 4 runs (165 atoms): 695 to 924 s each on 16 vCPUs (AMD EPYC)."]}